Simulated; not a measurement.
{"formula": "La3BeVS7", "space_group": "P6_3", "property": "magnetic ordering temperature, exchange couplings and magnons", "method": {"name": "r²SCAN fit to collinear orders' energies, with a classical Monte Carlo", "program": "The DFT code and UppASD 6.0.2", "known_error": "On insulators in our tests, it came within a quarter of the measured ordering temperature for 8 of 17, and was mostly too high."}, "notes": ["Those differ slightly, which adds to the error of any difference between the runs, and can by itself fail a check.", "These values belong to the calculated collinear order, which may well not be the real one, and another order would have others.", "The couplings are from the energies of collinear orders, with the relaxed crystal held. 10 runs were made, in cells of up to 48 atoms. The k-meshes have 24 to 45 points. The order's distortion, which is averaged out of the structure, is left out of these runs too. It lowers the calculated order, so the model can understate that order's stability and its ordering temperature.", "The Curie–Weiss temperature is much rougher than an ordering temperature, and can have the wrong sign where couplings compete.", "With the same couplings, quantum spins S would have mean-field and Curie–Weiss temperatures (S + 1)/S times as large as these classical ones.", "The remaining notes are on the crystal's structure and ground state.", "r²SCAN can choose the wrong magnetic order, or give one to a crystal that really has none."], "caution": "Some of these results are doubtful; see the notes after them.", "structure": {"cell": {"a": 10.167, "c": 6.007}, "sites": [["La", "6c", 0.1419, 0.3908, 0], ["Be", "2b", "1/3", "2/3", 0.4137], ["V", "2a", 0, 0, 0.3001], ["S", "2b", "1/3", "2/3", 0.7634], ["S", "6c", 0.0799, 0.218, 0.5529], ["S", "6c", 0.1119, 0.5916, 0.2856]], "relaxed_in": "r²SCAN", "starting_structure": "a calculated one from the Materials Project"}, "values": {"curie_temperature_K": null}, "ground_state": {"method": "r²SCAN", "program": "dft", "energy_above_hull_meV_per_atom": 27, "magnetic_order": "ferromagnetic", "kind_of_order_is_decided_in_this_method": false}, "notes_on_the_results": {"notes": ["The fit is too poor for any of the figures below to be given as a value. Such a misfit comes from couplings of more than two spins, from orbitals that are filled differently in different orders, or from longer couplings than could be fitted.", "They are fitted to E = −Σ J e·e over pairs of unit vectors, so a positive J favours parallel spins. There are 3 couplings, out to 10.2 Å, which take in those of longer bonds. Of the couplings, 2 are too small to tell from none, and taken as none. The fit misses the energies by 16 meV per spin, where those energies span 150 meV per spin. The spins are V 2.0 μB, by the orders' net moments.", "The chief couplings in meV, each with the first atom's number of such neighbours: V–V +59.4 (2 at 3.00 Å).", "All of one atom's couplings add up to: V +119 meV.", "In the model this order is stable against every small turn, so no spiral, canting or other order lies lower.", "In a classical Monte Carlo (UppASD) it orders at 15 K, against 460 K in mean field. Its couplings of over a twentieth of the strongest join the spins only into chains. The Monte Carlo's figure then rests on what little holds the order together, and on the shape of the sample that was simulated, so it isn't given as a value. Whether and where the real crystal orders would also depend on quantum fluctuations and on the anisotropy, which is left out. The Curie–Weiss temperature is +460 K.", "Magnons, by UppASD's linear spin-wave theory without anisotropy: their band is 238 meV wide, and some spins twist almost freely, at least in one direction, so no stiffness is given for the long waves.", "The remaining notes are on the crystal's structure and ground state.", "The magnetic order is undecided, since the lowest states are too close to rank with confidence.", "A distortion to a lower symmetry shifts atoms by up to 0.02 Å, which is averaged out in the structure that is given.", "Calculated moments can open a gap as narrow as this crystal's in one that is really a metal, as r²SCAN's do in TaSe₂, though a real gap may also be wider."]}, "run_times": {"this_property": ["r²SCAN single point, 5 runs (48 atoms, 24 k-points, spin-polarised): 64 to 96 s each on 16 vCPUs (AMD EPYC), summing to 6.3 min.", "r²SCAN single point, 5 runs (spin-polarised): from 34 s (24 atoms, 45 k-points) to 2.9 min (48 atoms, 3×3×3 k-mesh) on 16 vCPUs (AMD EPYC), summing to 7.2 min.", "UppASD, classical Heisenberg Monte Carlo temperature scan with the model's ground state and spin waves (2 spins and 2 couplings per cell, supercells of some thousands of spins): 39 s on 16 vCPUs (AMD EPYC).", "Together these used 3.8 vCPU-hours."]}}